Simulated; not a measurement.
{"formula": "Y2Zr3Ge4", "space_group": "P2_1/c", "property": "electric field gradients and quadrupole couplings", "method": {"name": "r²SCAN", "program": "dft", "known_error": "In our tests on 74 crystals, 83 quadrupole couplings of various elements lay typically 10% from the measured ones, and within 25% four times in five, though small ones can be far off."}, "notes": ["The gradients are for atoms at rest. Vzz is the tensor's principal value of largest size. A coupling is the size of eQVzz/h, for the isotope's tabulated quadrupole moment Q (Stone, IAEA, INDC(NDS)-0833, 2021). A site's number counts its element's sites in the structure's order."], "caution": "Some of these results are doubtful; see the notes after them.", "values": {"sites": {"Y": {"Vzz_1e21_V_per_m2": -2.41, "asymmetry": 0.91}, "Zr1": {"Vzz_1e21_V_per_m2": 4.85, "asymmetry": 0.23, "isotope": "91Zr", "quadrupole_coupling_size_MHz": 20.6, "highest_NQR_line_MHz": 6.13}, "Zr2": {"Vzz_1e21_V_per_m2": 3.33, "asymmetry": 0.3, "isotope": "91Zr", "quadrupole_coupling_size_MHz": 14.2, "highest_NQR_line_MHz": 4.17}, "Ge1": {"Vzz_1e21_V_per_m2": 8.57, "asymmetry": 0.52, "Vzz_axis": "at 60° to its shortest bond (to Zr)", "isotope": "73Ge", "quadrupole_coupling_size_MHz": 40.6, "highest_NQR_line_MHz": 6.62}, "Ge2": {"Vzz_1e21_V_per_m2": 8.69, "asymmetry": 0.76, "Vzz_axis": "at 56° to its shortest bond (to Zr)", "isotope": "73Ge", "quadrupole_coupling_size_MHz": 41.2, "highest_NQR_line_MHz": 6.53}}}, "structure": {"cell": {"a": 7.438, "b": 7.438, "c": 7.228, "beta": 109.41}, "sites": [["Y", "4e", 0.3108, 0.1734, 0.4342], ["Zr", "2a", 0, 0, 0], ["Zr", "4e", 0.2473, 0.6756, 0.2514], ["Ge", "4e", 0.0114, 0.1319, 0.6355], ["Ge", "4e", 0.4165, 0.5346, 0.6448]], "relaxed_in": "r²SCAN", "starting_structure": "a calculated one from the Alexandria database"}, "ground_state": {"method": "r²SCAN", "program": "dft", "energy_above_hull_meV_per_atom": 0, "magnetic_order": "none"}, "notes_on_the_results": {"notes": ["By Löwdin's projections, Ge1's p orbital along the axis of Vzz holds 0.94 electrons, and the two across it 1.11 each on average; Ge2's p orbital along the axis of Vzz holds 0.95 electrons, and the two across it 1.12 each on average. These counts move charge from anions to cations, so they compare only between sites with like neighbours, and to about 0.03 electron. In our tests an imbalance of under 0.2 electron followed the gradient poorly.", "At Y, Zr1 and Zr2, a coarser mesh of k-points may change the gradient by up to a quarter, or by 0.04 × 10²¹ V/m² where it is small.", "Where the asymmetry is near 1, Vzz's sign and axis say little."]}, "run_times": {"this_property": ["r²SCAN single point with electric field gradients, 2 runs (18 atoms): 21 s (240 k-points) and 36 s (504 k-points) on 16 vCPUs (AMD EPYC).", "r²SCAN single point (18 atoms, 240 k-points): 28 s on 16 vCPUs (AMD EPYC).", "Together these used 23 vCPU-minutes."]}}